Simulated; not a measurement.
{"formula": "Y6Mg23Ga", "space_group": "Fm-3m", "property": "optical response and colour of a metal", "method": {"name": "r²SCAN", "program": "dft", "known_error": "In our tests on 21 metals, its reflectance near 633 nm missed the measured one by 4 percentage points in the median, but by 19 to 28 in copper, TiN and AuAl₂, and in an earlier test by 38 in VN."}, "notes": ["The spectrum is that of independent particles, without local fields or spin–orbit coupling. The free electrons' damping isn't calculated, but taken as 0.1 eV. The transitions between bands are smeared by 0.1 eV, and their lifetimes, which would smooth peaks and dips, are left out.", "A reflectance is a flat surface's at normal incidence, and the colour is that of its mirror reflection in daylight. They and ε are means over polarisations. The film is free-standing and has that mean ε, and the sunlight is AM1.5G. The sphere is far smaller than the wavelength, and a value for a range is a mean over photon energy. The dip is the lowest clear local minimum from 390 to 750 nm, and its place is only rough.", "The lowest plasmon is taken as the first energy at which ε₁ rises through zero with an ε₂ under 2, or under 5 if that zero is sharp. The strongest peak of energy loss can lie far higher. Over 8 eV ε₁ often grazes zero, so the plasmon can be many eV wide, and another zero could have counted. Its energy hasn't been tested against measurement."], "values": {"unscreened_plasma_energy_of_free_electrons_eV": 2.5, "lowest_plasmon_eV": 11.41, "interband_onset_eV": null, "reflectance_percent": {"450 nm": 70, "550 nm": 68, "633 nm": 65, "650 nm": 64}, "permittivity_at_633_nm": {"ε1": -9.7, "ε2": 22}, "dip_in_reflectance": {"wavelength_nm": 690, "reflectance_percent": 63}, "interband_ε2": {"0.5 eV": 114, "0.75 eV": 75, "1 eV": 55, "1.25 eV": 34, "1.5 eV": 21, "2 eV": 22, "3 eV": 8.1, "5 eV": 3.0}, "plasmonic_quality_−ε1/ε2_at_633_nm": 0.43, "colour_CIELAB": {"L*": 86, "a*": -1, "b*": -1, "C*": 2}, "sunlight_absorbed_by_an_opaque_piece_percent": 30, "daylight_through_a_10_nm_film_percent": 21, "absorption_of_a_small_sphere_in_water_um2_per_um3": {"400 to 700 nm": 15, "700 to 1350 nm": 4.3}, "mean_interband_ε2_from_800_to_2500_nm": 57}, "structure": {"cell": {"a": 14.318}, "sites": [["Y", "24e", 0.298, 0, 0], ["Mg", "4a", 0, 0, 0], ["Mg", "24d", 0, 0.25, 0.25], ["Mg", "32f", 0.1215, 0.1215, 0.1215], ["Mg", "32f", 0.3319, 0.3319, 0.3319], ["Ga", "4b", 0.5, 0.5, 0.5]], "relaxed_in": "r²SCAN", "starting_structure": "a guess, made by putting other elements into another crystal's structure, and relaxing or resizing it with learned potentials"}, "ground_state": {"method": "r²SCAN", "program": "dft", "energy_above_hull_meV_per_atom": 0, "magnetic_order": "none"}, "notes_on_the_results": {"notes": ["With the transitions between bands, the lowest plasmon lies at 11.41 eV, where the mean ε₁ rises through zero and ε₂, with the free electrons' part, is 0.14.", "The mean ε₂ of the transitions between bands is already over 1 at 0.3 eV, the lowest energy that is looked at, so no onset is given. A clear window, in which it stays under 1 just above the plasmon, is looked for only where the plasmon lies under 5 eV.", "The absorption of a small sphere of it in water has no strong, clear peak between 0.5 and 5 eV, but rises to 177 μm² per μm³ by 5 eV. The sphere's plasmon needs ε₁ near −3.5 and a small ε₂."]}, "run_times": {"this_property": ["r²SCAN single point with independent-particle optics (30 atoms, 5×5×5 k-mesh, 389 bands, k·p interpolation between the k-points): 46 s on 16 vCPUs (Intel Xeon)."]}}